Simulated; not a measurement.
{"material": "PdPb₂ on ZnO(0001)", "family": "contacts to zinc oxide and gallium oxide", "design": {"semiconductor": "ZnO", "face": "(0001)", "contact": "PdPb2"}, "name": "PdPb₂ on ZnO(0001)", "semiconductor": "ZnO", "semiconductor_face": "(0001)", "contact": "PdPb2", "contact_structure": "relaxed from COD 1524520", "contact_space_group": "I4/mcm", "spin": "none, so any magnetic order is left out", "terminating_element": null, "segregated_element": null, "method": "Periodic cells of alternating semiconductor and contact, each with two interfaces and its own orientation of the contact, which takes the strain. The learned potential PET-MAD chose each cell's endings and arrangement. Our DFT code then relaxed all but the semiconductor's middle in r²SCAN (PAW, 480 eV). A barrier joins r²SCAN's Fermi level to the bulk's HSE06 band edges through the electrostatic potential in that middle, with spin–orbit coupling in the valence edge. It is the named face's, and the interface energy is the mean of that face's and the opposite one's. The interface energy is against the bulk semiconductor and the strained contact, whose strain energy is the learned potential's, at the chemical potentials given, which are in the middle of any range that is left free, and against the pure element for any added atoms. That with no reservoir has each cell at the potentials that favour it least, of those that the two crystals allow. A relaxation has settled once its forces are under 0.12 eV/Å and the next step promises under 0.03 eV, or once they are under 0.35 eV/Å and two steps have gained under 0.03 eV.", "check_against_measurements": {"summary": "This method failed its comparison with measurements on such contacts. Against published electron barriers of 28 contacts on ZnO and β-Ga₂O₃, it was 0.57 eV off (root mean square), and 0.28 eV too low on average. The difference between two contacts was 0.75 eV off, which is worse than the 0.25 eV of predicting none, as it makes barriers vary with the metal far more than measured ones do. Compounds and interface energies are unchecked. That comparison came before the search was made to favour stoichiometric faces, and a rerun of most of its cases was still worse than predicting none. The calculated gaps of ZnO and β-Ga₂O₃ are only 2.50 and 4.19 eV, against a measured 3.35 (as quoted in Allen's thesis, University of Canterbury, 2008) and 4.88 (as quoted by Mock et al., Physical Review B 96, 245205, 2017), so hole barriers are probably too low. So these values are this method's, and aren't known to be a real contact's.", "properties": {}}, "notes": ["on this polar face the barrier is rough, as the potential's slope in the semiconductor's middle is followed in a straight line to the face", "every interface is clean and at 0 K; the search lets the outer 3 to 4 Å of each crystal mix, which for a reactive metal can take up most or all of the contact, as that may be only 11 Å thick", "the search is short and can miss the lowest arrangement, and the barriers have no image lowering or band bending", "the k-mesh is shifted to leave out the zone's centre, so states at a band's very edge aren't sampled; a negative barrier means that the Fermi level lies in the band, and its size is rough", "VASP supplied the band edges' small steps from the k-mesh to the true extrema, and the spin–orbit shift", "in choosing the cells, any more or less O than a stoichiometric face has was priced at whichever end of the semiconductor's range of chemical potentials favours it least", "the search could add or remove outer atoms, so the element that meets the contact needn't be the one that usually ends this face"], "caution": "Some of these results are doubtful; see the notes after them.", "electron_barrier_eV": -0.37, "hole_barrier_eV": 2.87, "hse06_band_gap_eV": 2.5, "interface_energy_J_per_m2": 1.03, "interface_energy_with_no_reservoir_J_per_m2": 1.1, "values_are": "means over the cells", "cells_without_a_result": 0, "barrier_standard_error_eV": 0.14, "barrier_standard_error_is": "from the 0.27 eV by which such a contact's cells usually scatter", "chemical_potentials_against_the_elements_eV": {"Zn": -1.64, "O": -1.64, "Pd": -0.33, "Pb": -0.17}, "cells": [{"contact_face": "(112)", "contact_strains_percent": [-0.9, -1.9], "area_angstrom2": 54.5, "formula": "O54Pb18Pd10Zn54", "electron_barrier_eV": -0.17, "hole_barrier_eV": 2.67, "interface_energy_J_per_m2": 1.08, "rough_electron_barrier_at_the_opposite_face_eV": 0.75, "k_mesh": [6, 4, 1], "largest_force_eV_per_angstrom": 0.104, "relaxation_settled": true, "thickest_mixed_layer_angstrom": 0.0, "contact_atoms": 28, "contact_atoms_over_3.6_angstrom_from_the_semiconductors": 18, "structure_from_the_learned_potential": {"lattice_angstrom": [[0.0, 5.61, 0.0], [-9.716, 0.0, 0.0], [1.341, 1.446, 35.999]], "species": ["Pd", "Pb", "Pd", "Pb", "Pb", "Pd", "Pb", "Pb", "Pd", "O", "O", "O", "O", "O", "O", "Zn", "Zn", "Zn", "Zn", "Zn", "Zn", "O", "O", "O", "O", "O", "O", "Zn", "Zn", "Zn", "Zn", "Zn", "Zn", "O", "O", "O", "O", "O", "O", "Zn", "Zn", "Zn", "Zn", "Zn", "Zn", "O", "O", "O", "O", "O", "O", "Zn", "Zn", "Zn", "Zn", "Zn", "Zn", "O", "O", "O", "O", "O", "O", "Zn", "Zn", "Zn", "Zn", "Zn", "Zn", "O", "O", "O", "O", "O", "O", "Zn", "Zn", "Zn", "Zn", "Zn", "Zn", "O", "O", "O", "O", "O", "O", "Zn", "Zn", "Zn", "Zn", "Zn", "Zn", "Zn", "O", "O", "O", "O", "O", "O", "Zn", "Zn", "Zn", "Zn", "Zn", "Zn", "O", "O", "Zn", "Zn", "O", "O", "O", "Zn", "O", "Zn", "Zn", "Pb", "Pb", "Pb", "Pd", "Pd", "Pb", "Pb", "Pd", "Pd", "Pb", "Pb", "Pb", "Pb", "Pd", "Pd", "Pb", "Pb", "Pb", "Pb"], "cartesian_positions_angstrom": [[-2.234, 4.144, -15.233], [-1.226, 1.477, -15.084], [-7.152, 4.013, -14.89], [-7.765, 1.24, -14.738], [-4.969, 2.848, -13.106], [-5.787, 0.076, -13.046], [-9.151, 4.034, -12.721], [-2.971, 0.051, -12.795], [-2.05, 2.916, -12.825], [-8.179, 2.88, -10.852], [-6.436, 0.039, -10.842], [-9.653, 5.511, -10.818], [-4.897, 2.846, -10.743], [-1.641, 2.779, -10.688], [-3.182, 5.617, -10.532], [-6.563, 1.899, -10.233], [-9.713, 1.782, -10.217], [-7.978, 4.719, -10.064], [-4.888, 4.711, -10.094], [-3.29, 1.928, -10.048], [-1.526, 4.638, -10.036], [-6.501, 1.881, -8.224], [-9.713, 1.848, -8.211], [-8.071, 4.683, -8.124], [-4.868, 4.684, -8.123], [-1.592, 4.662, -8.082], [-3.258, 1.882, -8.087], [-3.232, 5.601, -7.509], [-8.113, 2.794, -7.539], [-1.6, 2.774, -7.504], [-4.903, 2.809, -7.512], [-6.464, 0.044, -7.499], [-9.694, 0.01, -7.493], [-6.477, 0.01, -5.533], [-8.101, 2.805, -5.562], [-3.237, -0.0, -5.53], [-4.87, 2.807, -5.537], [0.008, 0.003, -5.527], [-1.614, 2.799, -5.531], [-8.091, 4.669, -4.908], [0.004, 1.871, -4.899], [-4.857, 4.677, -4.906], [-6.487, 1.877, -4.9], [-1.618, 4.672, -4.908], [-3.245, 1.872, -4.91], [-8.097, 4.675, -2.929], [0.0, 1.87, -2.929], [-4.858, 4.675, -2.929], [-6.478, 1.87, -2.929], [-1.619, 4.675, -2.929], [-3.239, 1.87, -2.929], [-6.478, 0.0, -2.296], [-8.097, 2.805, -2.296], [-3.239, 0.0, -2.296], [-4.858, 2.805, -2.296], [0.0, 0.0, -2.296], [-1.619, 2.805, -2.296], [-6.478, 0.0, -0.316], [-8.097, 2.805, -0.316], [-3.239, 0.0, -0.316], [-4.858, 2.805, -0.316], [0.0, 0.0, -0.316], [-1.619, 2.805, -0.316], [-8.097, 4.675, 0.316], [0.0, 1.87, 0.316], [-4.858, 4.675, 0.316], [-6.478, 1.87, 0.316], [-1.619, 4.675, 0.316], [-3.239, 1.87, 0.316], [-8.097, 4.675, 2.296], [0.0, 1.87, 2.296], [-4.858, 4.675, 2.296], [-6.478, 1.87, 2.296], [-1.619, 4.675, 2.296], [-3.239, 1.87, 2.296], [-6.478, 0.0, 2.929], [-8.097, 2.805, 2.929], [-3.239, 0.0, 2.929], [-4.858, 2.805, 2.929], [0.0, 0.0, 2.929], [-1.619, 2.805, 2.929], [-6.473, -0.002, 4.924], [-8.097, 2.806, 4.923], [-3.239, 0.01, 4.911], [-4.843, 2.804, 4.923], [-0.005, -0.002, 4.924], [-1.634, 2.803, 4.923], [-8.097, 4.678, 5.516], [-0.01, 1.874, 5.502], [-4.843, 4.674, 5.512], [-6.468, 1.874, 5.501], [-1.636, 4.674, 5.512], [-3.239, 1.858, 5.56], [-8.097, 2.791, 8.043], [-4.825, 4.673, 7.505], [-1.653, 4.672, 7.505], [-3.238, 1.835, 7.572], [-8.096, 4.686, 7.53], [-6.46, 1.885, 7.503], [-9.732, 1.882, 7.504], [-6.436, 5.615, 8.057], [-0.042, 5.612, 8.057], [-1.63, 2.822, 8.117], [-4.847, 2.822, 8.118], [-3.24, 5.575, 8.226], [-8.095, 4.679, 10.44], [-6.435, 5.626, 10.047], [-0.048, 5.617, 10.047], [-9.734, 1.875, 10.659], [-6.463, 1.881, 10.668], [-1.628, 2.839, 10.123], [-4.848, 2.841, 10.124], [-3.245, 5.563, 10.247], [-3.241, 1.861, 10.638], [-8.098, 2.788, 10.083], [-1.59, 4.677, 10.99], [-4.902, 4.68, 10.986], [-8.165, 0.342, 12.905], [-1.65, 1.732, 13.303], [-4.948, 1.727, 13.304], [-5.767, 4.498, 13.432], [-0.836, 4.504, 13.468], [-8.158, 3.055, 14.319], [-3.308, 4.465, 14.779], [-5.642, 2.979, 15.962], [-0.965, 2.98, 15.958], [-6.521, 0.194, 16.01], [-9.774, 0.214, 16.002], [-3.316, 1.484, 16.688], [-8.138, 2.99, 17.67], [-0.873, 1.563, 18.487], [-5.745, 1.485, 18.576], [-1.815, 4.286, 18.449], [-4.916, 4.226, 18.614], [-8.125, 0.076, 19.405], [-3.417, 1.352, 20.302]]}, "structure_relaxed_in_r2scan": {"lattice_angstrom": [[0.0, 5.61, 0.0], [-9.716, 0.0, 0.0], [1.271, 1.327, 36.164]], "species": ["Pd", "Pb", "Pd", "Pb", "Pb", "Pd", "Pb", "Pb", "Pd", "O", "O", "O", "O", "O", "O", "Zn", "Zn", "Zn", "Zn", "Zn", "Zn", "O", "O", "O", "O", "O", "O", "Zn", "Zn", "Zn", "Zn", "Zn", "Zn", "O", "O", "O", "O", "O", "O", "Zn", "Zn", "Zn", "Zn", "Zn", "Zn", "O", "O", "O", "O", "O", "O", "Zn", "Zn", "Zn", "Zn", "Zn", "Zn", "O", "O", "O", "O", "O", "O", "Zn", "Zn", "Zn", "Zn", "Zn", "Zn", "O", "O", "O", "O", "O", "O", "Zn", "Zn", "Zn", "Zn", "Zn", "Zn", "O", "O", "O", "O", "O", "O", "Zn", "Zn", "Zn", "Zn", "Zn", "Zn", "Zn", "O", "O", "O", "O", "O", "O", "Zn", "Zn", "Zn", "Zn", "Zn", "Zn", "O", "O", "Zn", "Zn", "O", "O", "O", "Zn", "O", "Zn", "Zn", "Pb", "Pb", "Pb", "Pd", "Pd", "Pb", "Pb", "Pd", "Pd", "Pb", "Pb", "Pb", "Pb", "Pd", "Pd", "Pb", "Pb", "Pb", "Pb"], "cartesian_positions_angstrom": [[-2.083, 4.242, -15.342], [-1.171, 1.58, -15.144], [-7.242, 4.035, -14.842], [-7.665, 1.239, -14.804], [-5.062, 2.876, -13.025], [-5.587, 0.102, -13.077], [-9.178, 3.961, -12.706], [-2.788, 0.07, -12.834], [-2.152, 2.895, -12.864], [-8.193, 2.859, -10.823], [-6.442, 0.021, -10.79], [-9.662, 5.496, -10.797], [-4.926, 2.83, -10.695], [-1.655, 2.78, -10.652], [-3.168, 5.608, -10.566], [-6.586, 1.87, -10.207], [-9.741, 1.767, -10.218], [-7.986, 4.706, -10.063], [-4.867, 4.718, -10.111], [-3.299, 1.906, -10.064], [-1.534, 4.628, -10.022], [-6.513, 1.875, -8.188], [-9.724, 1.842, -8.191], [-8.078, 4.674, -8.105], [-4.864, 4.682, -8.119], [-1.599, 4.662, -8.058], [-3.27, 1.875, -8.086], [-3.238, 5.602, -7.51], [-8.127, 2.789, -7.538], [-1.613, 2.769, -7.518], [-4.908, 2.808, -7.525], [-6.465, 0.029, -7.508], [-9.696, 0.006, -7.494], [-6.478, 0.004, -5.525], [-8.106, 2.799, -5.546], [-3.24, -0.004, -5.519], [-4.873, 2.803, -5.533], [0.006, -0.002, -5.514], [-1.62, 2.793, -5.527], [-8.091, 4.666, -4.916], [-0.002, 1.868, -4.906], [-4.859, 4.672, -4.914], [-6.488, 1.872, -4.91], [-1.619, 4.666, -4.918], [-3.249, 1.87, -4.919], [-8.097, 4.675, -2.929], [0.0, 1.87, -2.929], [-4.858, 4.675, -2.929], [-6.478, 1.87, -2.929], [-1.619, 4.675, -2.929], [-3.239, 1.87, -2.929], [-6.478, 0.0, -2.296], [-8.097, 2.805, -2.296], [-3.239, 0.0, -2.296], [-4.858, 2.805, -2.296], [0.0, 0.0, -2.296], [-1.619, 2.805, -2.296], [-6.478, 0.0, -0.316], [-8.097, 2.805, -0.316], [-3.239, 0.0, -0.316], [-4.858, 2.805, -0.316], [0.0, 0.0, -0.316], [-1.619, 2.805, -0.316], [-8.097, 4.675, 0.316], [0.0, 1.87, 0.316], [-4.858, 4.675, 0.316], [-6.478, 1.87, 0.316], [-1.619, 4.675, 0.316], [-3.239, 1.87, 0.316], [-8.097, 4.675, 2.296], [0.0, 1.87, 2.296], [-4.858, 4.675, 2.296], [-6.478, 1.87, 2.296], [-1.619, 4.675, 2.296], [-3.239, 1.87, 2.296], [-6.478, 0.0, 2.929], [-8.097, 2.805, 2.929], [-3.239, 0.0, 2.929], [-4.858, 2.805, 2.929], [0.0, 0.0, 2.929], [-1.619, 2.805, 2.929], [-6.478, -0.002, 4.911], [-8.098, 2.807, 4.908], [-3.24, 0.008, 4.897], [-4.848, 2.802, 4.909], [-0.003, -0.003, 4.91], [-1.632, 2.802, 4.909], [-8.098, 4.676, 5.536], [-0.008, 1.873, 5.518], [-4.847, 4.675, 5.523], [-6.472, 1.874, 5.518], [-1.634, 4.676, 5.523], [-3.24, 1.859, 5.564], [-8.1, 2.794, 8.103], [-4.833, 4.681, 7.494], [-1.652, 4.682, 7.493], [-3.241, 1.841, 7.546], [-8.1, 4.683, 7.523], [-6.472, 1.887, 7.497], [-9.728, 1.886, 7.498], [-6.444, 5.618, 8.095], [-0.04, 5.617, 8.097], [-1.631, 2.826, 8.133], [-4.852, 2.825, 8.134], [-3.242, 5.584, 8.237], [-8.098, 4.688, 10.536], [-6.444, 5.628, 10.061], [-0.044, 5.623, 10.063], [-9.749, 1.882, 10.734], [-6.458, 1.885, 10.735], [-1.635, 2.849, 10.105], [-4.846, 2.842, 10.106], [-3.247, 5.575, 10.228], [-3.24, 1.874, 10.69], [-8.104, 2.794, 10.115], [-1.594, 4.681, 10.977], [-4.895, 4.678, 10.972], [-8.159, 0.35, 12.989], [-1.59, 1.754, 13.263], [-4.988, 1.768, 13.265], [-5.601, 4.518, 13.433], [-1.002, 4.518, 13.478], [-8.147, 3.094, 14.431], [-3.319, 4.514, 15.053], [-5.647, 2.961, 16.01], [-0.972, 2.985, 16.012], [-6.526, 0.227, 15.981], [-9.777, 0.261, 15.982], [-3.318, 1.498, 16.834], [-8.12, 2.996, 17.721], [-0.887, 1.644, 18.604], [-5.699, 1.54, 18.656], [-1.759, 4.351, 18.433], [-4.925, 4.245, 18.63], [-8.071, 0.046, 19.435], [-3.433, 1.096, 20.419]]}}, {"contact_face": "(101)", "contact_strains_percent": [2.9, -2.0], "area_angstrom2": 63.6, "formula": "O63Pb24Pd11Zn63", "electron_barrier_eV": -0.19, "hole_barrier_eV": 2.69, "interface_energy_J_per_m2": 1.05, "rough_electron_barrier_at_the_opposite_face_eV": 0.83, "k_mesh": [6, 2, 1], "largest_force_eV_per_angstrom": 0.092, "relaxation_settled": true, "thickest_mixed_layer_angstrom": 0.0, "contact_atoms": 35, "contact_atoms_over_3.6_angstrom_from_the_semiconductors": 24, "structure_from_the_learned_potential": {"lattice_angstrom": [[0.0, 5.61, 0.0], [-11.336, -2.805, 0.0], [5.499, -0.843, 37.413]], "species": ["Pb", "Pb", "Pd", "Pd", "Pb", "Pb", "Pb", "Pd", "Pb", "Pb", "Pb", "O", "O", "O", "O", "O", "O", "O", "Zn", "Zn", "Zn", "Zn", "Zn", "Zn", "Zn", "O", "O", "O", "O", "O", "O", "O", "Zn", "Zn", "Zn", "Zn", "Zn", "Zn", "Zn", "O", "O", "O", "O", "O", "O", "O", "Zn", "Zn", "Zn", "Zn", "Zn", "Zn", "Zn", "O", "O", "O", "O", "O", "O", "O", "Zn", "Zn", "Zn", "Zn", "Zn", "Zn", "Zn", "O", "O", "O", "O", "O", "O", "O", "Zn", "Zn", "Zn", "Zn", "Zn", "Zn", "Zn", "O", "O", "O", "O", "O", "O", "O", "Zn", "Zn", "Zn", "Zn", "Zn", "Zn", "Zn", "O", "O", "O", "O", "O", "O", "O", "Zn", "Zn", "Zn", "Zn", "Zn", "Zn", "Zn", "Zn", "O", "O", "O", "O", "O", "O", "O", "Zn", "Zn", "Zn", "Zn", "Zn", "Zn", "Zn", "Zn", "O", "Zn", "O", "O", "O", "O", "O", "Zn", "O", "Zn", "Zn", "Zn", "Pb", "Pb", "Pd", "Pd", "Pb", "Pb", "Pb", "Pb", "Pd", "Pd", "Pb", "Pb", "Pb", "Pb", "Pd", "Pd", "Pb", "Pb", "Pb", "Pb", "Pd", "Pd", "Pb", "Pb"], "cartesian_positions_angstrom": [[-3.199, 2.739, -15.707], [-8.993, 1.312, -15.488], [-0.736, 4.13, -15.379], [-6.445, 2.663, -15.334], [-5.678, -0.127, -14.794], [-11.273, -1.509, -14.745], [-8.209, -1.904, -13.079], [-1.976, 2.812, -13.131], [-2.773, -0.033, -13.057], [-4.864, 2.681, -12.891], [-10.766, 1.239, -12.588], [-1.602, 2.766, -10.842], [-8.104, 2.881, -10.811], [-11.298, 2.686, -10.765], [-3.2, -0.018, -10.747], [-9.77, 0.062, -10.749], [-6.485, 0.036, -10.752], [-4.852, 2.825, -10.623], [-0.002, 1.776, -10.202], [-8.089, -0.834, -10.143], [-6.53, 1.86, -10.144], [-4.903, -0.855, -10.133], [-3.192, 1.858, -10.11], [-1.613, 4.601, -10.092], [-9.609, 1.921, -9.985], [-0.006, 1.845, -8.201], [-8.111, -0.921, -8.155], [-1.616, 4.656, -8.132], [-3.226, 1.861, -8.141], [-6.491, 1.89, -8.149], [-4.856, -0.918, -8.142], [-9.698, 1.879, -8.062], [-6.483, 0.016, -7.529], [-4.856, 2.813, -7.545], [-9.74, -0.024, -7.516], [-3.24, -0.009, -7.505], [-1.604, 2.781, -7.507], [-0.013, 5.612, -7.499], [-8.07, 2.841, -7.476], [-9.724, -0.003, -5.54], [-6.479, 0.005, -5.545], [-8.093, 2.814, -5.511], [-3.238, -0.0, -5.531], [-4.855, 2.808, -5.554], [-0.004, 0.001, -5.53], [-1.616, 2.8, -5.536], [-0.0, 1.867, -4.898], [-8.096, -0.921, -4.902], [-9.716, 1.868, -4.909], [-4.864, -0.937, -4.911], [-6.467, 1.872, -4.907], [-1.623, 4.67, -4.904], [-3.244, 1.871, -4.909], [0.0, 1.87, -2.929], [-8.097, -0.935, -2.929], [-9.716, 1.87, -2.929], [-4.858, -0.935, -2.929], [-6.478, 1.87, -2.929], [-1.619, 4.675, -2.929], [-3.239, 1.87, -2.929], [-9.716, 0.0, -2.296], [-6.478, 0.0, -2.296], [-8.097, 2.805, -2.296], [-3.239, 0.0, -2.296], [-4.858, 2.805, -2.296], [0.0, 0.0, -2.296], [-1.619, 2.805, -2.296], [-9.716, 0.0, -0.316], [-6.478, 0.0, -0.316], [-8.097, 2.805, -0.316], [-3.239, 0.0, -0.316], [-4.858, 2.805, -0.316], [0.0, 0.0, -0.316], [-1.619, 2.805, -0.316], [0.0, 1.87, 0.316], [-8.097, -0.935, 0.316], [-9.716, 1.87, 0.316], [-4.858, -0.935, 0.316], [-6.478, 1.87, 0.316], [-1.619, 4.675, 0.316], [-3.239, 1.87, 0.316], [0.0, 1.87, 2.296], [-8.097, -0.935, 2.296], [-9.716, 1.87, 2.296], [-4.858, -0.935, 2.296], [-6.478, 1.87, 2.296], [-1.619, 4.675, 2.296], [-3.239, 1.87, 2.296], [-9.716, 0.0, 2.929], [-6.478, 0.0, 2.929], [-8.097, 2.805, 2.929], [-3.239, 0.0, 2.929], [-4.858, 2.805, 2.929], [0.0, 0.0, 2.929], [-1.619, 2.805, 2.929], [-9.721, 0.006, 4.914], [-6.481, -0.004, 4.929], [-8.102, 2.799, 4.923], [-3.246, -0.003, 4.919], [-4.859, 2.805, 4.917], [0.013, 0.005, 4.92], [-1.611, 2.802, 4.906], [0.002, 1.875, 5.532], [-8.113, -0.938, 5.514], [-9.716, 1.862, 5.546], [-4.861, -0.943, 5.532], [-6.478, 1.871, 5.519], [-1.612, 4.672, 5.492], [-3.231, 1.875, 5.502], [-11.343, -2.798, 8.08], [-8.132, -0.938, 7.512], [-3.214, 1.885, 7.492], [-1.609, 4.675, 7.475], [-6.469, 1.875, 7.526], [-4.866, -0.96, 7.545], [-0.011, 1.886, 7.526], [-9.707, 1.848, 7.553], [-9.735, -0.024, 8.183], [-6.512, -0.009, 8.06], [-4.828, 2.761, 8.125], [-8.092, 2.813, 8.116], [-3.217, 0.012, 8.045], [-1.621, 2.833, 8.147], [-0.123, 1.855, 10.821], [-4.87, -0.972, 10.456], [-3.253, 0.027, 10.02], [-9.724, 1.862, 10.61], [-6.514, -0.022, 10.062], [-9.762, -0.037, 10.216], [-8.076, 2.809, 10.124], [-1.641, 2.918, 10.135], [-4.798, 2.72, 10.171], [-6.473, 1.83, 10.688], [-11.332, 2.826, 10.062], [-1.637, 4.798, 10.82], [-8.084, -0.927, 10.906], [-3.136, 1.831, 10.897], [-9.825, -2.129, 13.08], [-4.206, -0.506, 13.114], [-1.658, 0.905, 12.998], [-7.301, -0.626, 13.41], [-6.609, 2.188, 13.52], [-0.947, 3.664, 13.478], [-3.613, 2.145, 14.981], [-9.321, 0.666, 15.004], [-2.777, -0.716, 15.527], [-8.396, 3.36, 15.578], [-0.214, 0.682, 15.837], [-5.857, -0.75, 15.94], [-1.014, 3.385, 17.348], [-6.657, 1.949, 17.376], [-9.759, 1.98, 17.722], [-4.035, 3.395, 17.746], [-8.968, -0.812, 18.09], [-3.275, 0.612, 18.135], [-0.382, 0.525, 19.547], [-6.022, -0.889, 19.566], [0.411, 3.353, 20.014], [-5.223, 1.928, 20.004], [-8.332, 1.991, 20.309], [-2.679, 3.386, 20.375]]}, "structure_relaxed_in_r2scan": {"lattice_angstrom": [[0.0, 5.61, 0.0], [-11.336, -2.805, 0.0], [5.486, -0.859, 37.438]], "species": ["Pb", "Pb", "Pd", "Pd", "Pb", "Pb", "Pb", "Pd", "Pb", "Pb", "Pb", "O", "O", "O", "O", "O", "O", "O", "Zn", "Zn", "Zn", "Zn", "Zn", "Zn", "Zn", "O", "O", "O", "O", "O", "O", "O", "Zn", "Zn", "Zn", "Zn", "Zn", "Zn", "Zn", "O", "O", "O", "O", "O", "O", "O", "Zn", "Zn", "Zn", "Zn", "Zn", "Zn", "Zn", "O", "O", "O", "O", "O", "O", "O", "Zn", "Zn", "Zn", "Zn", "Zn", "Zn", "Zn", "O", "O", "O", "O", "O", "O", "O", "Zn", "Zn", "Zn", "Zn", "Zn", "Zn", "Zn", "O", "O", "O", "O", "O", "O", "O", "Zn", "Zn", "Zn", "Zn", "Zn", "Zn", "Zn", "O", "O", "O", "O", "O", "O", "O", "Zn", "Zn", "Zn", "Zn", "Zn", "Zn", "Zn", "Zn", "O", "O", "O", "O", "O", "O", "O", "Zn", "Zn", "Zn", "Zn", "Zn", "Zn", "Zn", "Zn", "O", "Zn", "O", "O", "O", "O", "O", "Zn", "O", "Zn", "Zn", "Zn", "Pb", "Pb", "Pd", "Pd", "Pb", "Pb", "Pb", "Pb", "Pd", "Pd", "Pb", "Pb", "Pb", "Pb", "Pd", "Pd", "Pb", "Pb", "Pb", "Pb", "Pd", "Pd", "Pb", "Pb"], "cartesian_positions_angstrom": [[-3.186, 2.786, -15.691], [-8.998, 1.321, -15.52], [-0.73, 4.156, -15.39], [-6.459, 2.656, -15.301], [-5.675, -0.15, -14.743], [-11.254, -1.497, -14.797], [-8.241, -1.954, -13.106], [-1.965, 2.821, -13.102], [-2.754, -0.036, -13.069], [-4.849, 2.63, -12.885], [-10.749, 1.229, -12.598], [-1.612, 2.762, -10.795], [-8.106, 2.885, -10.786], [-11.302, 2.682, -10.756], [-3.193, -0.017, -10.748], [-9.78, 0.064, -10.713], [-6.483, 0.045, -10.718], [-4.853, 2.823, -10.617], [-0.006, 1.773, -10.203], [-8.092, -0.835, -10.149], [-6.536, 1.873, -10.136], [-4.896, -0.854, -10.144], [-3.201, 1.851, -10.098], [-1.612, 4.604, -10.088], [-9.616, 1.924, -9.985], [-0.008, 1.842, -8.186], [-8.112, -0.92, -8.145], [-1.619, 4.655, -8.118], [-3.23, 1.86, -8.123], [-6.492, 1.892, -8.131], [-4.855, -0.919, -8.137], [-9.699, 1.881, -8.051], [-6.483, 0.016, -7.542], [-4.858, 2.816, -7.547], [-9.74, -0.022, -7.526], [-3.242, -0.01, -7.507], [-1.604, 2.78, -7.514], [-0.013, 5.61, -7.502], [-8.073, 2.843, -7.479], [-9.725, -0.004, -5.536], [-6.479, 0.005, -5.542], [-8.093, 2.814, -5.503], [-3.238, -0.002, -5.523], [-4.855, 2.807, -5.546], [-0.005, -0.001, -5.522], [-1.616, 2.799, -5.531], [0.0, 1.867, -4.906], [-8.096, -0.92, -4.912], [-9.715, 1.867, -4.918], [-4.866, -0.936, -4.92], [-6.467, 1.871, -4.917], [-1.623, 4.668, -4.912], [-3.243, 1.871, -4.917], [0.0, 1.87, -2.929], [-8.097, -0.935, -2.929], [-9.716, 1.87, -2.929], [-4.858, -0.935, -2.929], [-6.478, 1.87, -2.929], [-1.619, 4.675, -2.929], [-3.239, 1.87, -2.929], [-9.716, 0.0, -2.296], [-6.478, 0.0, -2.296], [-8.097, 2.805, -2.296], [-3.239, 0.0, -2.296], [-4.858, 2.805, -2.296], [0.0, 0.0, -2.296], [-1.619, 2.805, -2.296], [-9.716, 0.0, -0.316], [-6.478, 0.0, -0.316], [-8.097, 2.805, -0.316], [-3.239, 0.0, -0.316], [-4.858, 2.805, -0.316], [0.0, 0.0, -0.316], [-1.619, 2.805, -0.316], [0.0, 1.87, 0.316], [-8.097, -0.935, 0.316], [-9.716, 1.87, 0.316], [-4.858, -0.935, 0.316], [-6.478, 1.87, 0.316], [-1.619, 4.675, 0.316], [-3.239, 1.87, 0.316], [0.0, 1.87, 2.296], [-8.097, -0.935, 2.296], [-9.716, 1.87, 2.296], [-4.858, -0.935, 2.296], [-6.478, 1.87, 2.296], [-1.619, 4.675, 2.296], [-3.239, 1.87, 2.296], [-9.716, 0.0, 2.929], [-6.478, 0.0, 2.929], [-8.097, 2.805, 2.929], [-3.239, 0.0, 2.929], [-4.858, 2.805, 2.929], [0.0, 0.0, 2.929], [-1.619, 2.805, 2.929], [-9.721, 0.003, 4.903], [-6.481, -0.005, 4.917], [-8.099, 2.8, 4.912], [-3.249, -0.004, 4.908], [-4.861, 2.803, 4.905], [0.013, 0.005, 4.909], [-1.614, 2.8, 4.895], [0.001, 1.876, 5.539], [-8.113, -0.937, 5.522], [-9.715, 1.861, 5.549], [-4.863, -0.945, 5.541], [-6.477, 1.87, 5.529], [-1.614, 4.672, 5.498], [-3.234, 1.874, 5.51], [-11.344, -2.8, 8.094], [-8.136, -0.937, 7.503], [-3.218, 1.882, 7.483], [-1.613, 4.675, 7.464], [-6.467, 1.87, 7.517], [-4.869, -0.964, 7.534], [-0.01, 1.886, 7.515], [-9.708, 1.844, 7.534], [-9.738, -0.022, 8.206], [-6.513, -0.014, 8.086], [-4.828, 2.76, 8.15], [-8.095, 2.811, 8.127], [-3.219, 0.009, 8.066], [-1.622, 2.832, 8.159], [-0.121, 1.855, 10.847], [-4.868, -0.975, 10.514], [-3.252, 0.018, 10.026], [-9.723, 1.869, 10.656], [-6.513, -0.028, 10.076], [-9.764, -0.028, 10.212], [-8.074, 2.812, 10.109], [-1.641, 2.913, 10.128], [-4.798, 2.719, 10.172], [-6.479, 1.834, 10.698], [-11.332, 2.825, 10.056], [-1.629, 4.794, 10.834], [-8.092, -0.932, 10.914], [-3.128, 1.825, 10.898], [-9.819, -2.181, 13.071], [-4.172, -0.448, 13.145], [-1.642, 0.928, 12.94], [-7.324, -0.635, 13.39], [-6.598, 2.184, 13.559], [-0.986, 3.676, 13.496], [-3.614, 2.149, 14.991], [-9.357, 0.656, 14.975], [-2.779, -0.717, 15.561], [-8.413, 3.334, 15.575], [-0.195, 0.663, 15.835], [-5.851, -0.776, 15.944], [-1.005, 3.384, 17.379], [-6.683, 1.934, 17.378], [-9.741, 1.993, 17.759], [-4.016, 3.391, 17.771], [-8.967, -0.81, 18.089], [-3.262, 0.61, 18.163], [-0.382, 0.51, 19.611], [-6.022, -0.888, 19.59], [0.409, 3.355, 20.044], [-5.197, 1.943, 20.015], [-8.354, 2.02, 20.357], [-2.664, 3.392, 20.429]]}}, {"contact_face": "(110)", "contact_strains_percent": [-0.9, -5.0], "area_angstrom2": 27.3, "formula": "O27Pb11Pd4Zn27", "electron_barrier_eV": -0.51, "hole_barrier_eV": 3.01, "interface_energy_J_per_m2": 1.02, "rough_electron_barrier_at_the_opposite_face_eV": 0.12, "k_mesh": [6, 6, 1], "largest_force_eV_per_angstrom": 0.057, "relaxation_settled": true, "thickest_mixed_layer_angstrom": 0.0, "contact_atoms": 15, "contact_atoms_over_3.6_angstrom_from_the_semiconductors": 12, "structure_from_the_learned_potential": {"lattice_angstrom": [[0.0, 5.61, 0.0], [-4.858, -2.805, 0.0], [0.177, -1.936, 38.104]], "species": ["Pb", "Pb", "Pb", "Pb", "O", "O", "O", "Zn", "Zn", "Zn", "O", "O", "O", "Zn", "Zn", "Zn", "O", "O", "O", "Zn", "Zn", "Zn", "O", "O", "O", "Zn", "Zn", "Zn", "O", "O", "O", "Zn", "Zn", "Zn", "O", "O", "O", "Zn", "Zn", "Zn", "O", "O", "O", "Zn", "Zn", "Zn", "O", "O", "O", "Zn", "Zn", "Zn", "Zn", "O", "O", "O", "Zn", "Zn", "Pb", "Pb", "Pb", "Pd", "Pd", "Pb", "Pb", "Pb", "Pb", "Pd", "Pd"], "cartesian_positions_angstrom": [[-0.009, 3.74, -16.179], [-1.63, 0.938, -14.705], [-3.248, -1.867, -14.707], [0.0, 3.745, -12.394], [-1.518, 2.864, -10.794], [-4.858, 2.69, -10.797], [-3.34, 0.059, -10.793], [-3.125, 1.935, -10.111], [-4.858, -1.065, -10.11], [-1.733, -0.869, -10.11], [-3.218, 1.883, -8.154], [0.001, 1.847, -8.154], [-1.639, -0.922, -8.155], [-3.256, 0.01, -7.507], [-1.602, 2.815, -7.507], [0.0, 5.59, -7.506], [-3.243, 0.004, -5.541], [-0.0, -0.003, -5.541], [-1.616, 2.809, -5.542], [-0.001, 1.867, -4.899], [-1.623, 4.677, -4.899], [-3.236, 1.872, -4.899], [0.0, 1.87, -2.929], [-1.619, 4.675, -2.929], [-3.239, 1.87, -2.929], [-3.239, 0.0, -2.296], [0.0, 0.0, -2.296], [-1.619, 2.805, -2.296], [-3.239, 0.0, -0.316], [0.0, 0.0, -0.316], [-1.619, 2.805, -0.316], [0.0, 1.87, 0.316], [-1.619, 4.675, 0.316], [-3.239, 1.87, 0.316], [0.0, 1.87, 2.296], [-1.619, 4.675, 2.296], [-3.239, 1.87, 2.296], [-3.239, 0.0, 2.929], [0.0, 0.0, 2.929], [-1.619, 2.805, 2.929], [-3.24, -0.001, 4.928], [0.003, 0.004, 4.926], [-1.614, 2.804, 4.928], [0.002, 1.868, 5.525], [-1.617, 4.675, 5.504], [-3.238, 1.87, 5.507], [-1.614, -0.932, 7.513], [-3.236, 1.871, 7.516], [-4.853, -0.938, 7.543], [-1.625, 2.813, 8.084], [-4.854, 2.791, 8.099], [-3.224, 0.006, 8.09], [-0.001, 1.87, 10.553], [-1.619, 2.818, 10.103], [-4.854, 2.795, 10.13], [-3.234, 0.006, 10.116], [-3.226, 1.873, 10.754], [-1.631, -0.931, 10.776], [-1.385, 4.601, 13.509], [-3.091, 1.798, 13.504], [-4.679, -1.005, 14.738], [-2.263, 0.404, 15.886], [-2.265, 3.208, 15.887], [-4.692, 1.801, 16.797], [-3.133, -1.002, 18.386], [-1.39, 1.802, 18.386], [-4.688, 1.804, 20.077], [-2.259, 3.211, 20.881], [-2.259, 0.406, 20.882]]}, "structure_relaxed_in_r2scan": {"lattice_angstrom": [[0.0, 5.61, 0.0], [-4.858, -2.805, 0.0], [0.183, -1.943, 38.074]], "species": ["Pb", "Pb", "Pb", "Pb", "O", "O", "O", "Zn", "Zn", "Zn", "O", "O", "O", "Zn", "Zn", "Zn", "O", "O", "O", "Zn", "Zn", "Zn", "O", "O", "O", "Zn", "Zn", "Zn", "O", "O", "O", "Zn", "Zn", "Zn", "O", "O", "O", "Zn", "Zn", "Zn", "O", "O", "O", "Zn", "Zn", "Zn", "O", "O", "O", "Zn", "Zn", "Zn", "Zn", "O", "O", "O", "Zn", "Zn", "Pb", "Pb", "Pb", "Pd", "Pd", "Pb", "Pb", "Pb", "Pb", "Pd", "Pd"], "cartesian_positions_angstrom": [[-0.009, 3.751, -16.109], [-1.639, 0.944, -14.723], [-3.231, -1.855, -14.723], [-0.009, 3.752, -12.421], [-1.521, 2.864, -10.775], [-4.864, 2.688, -10.785], [-3.348, 0.059, -10.776], [-3.13, 1.935, -10.12], [-4.863, -1.064, -10.118], [-1.739, -0.869, -10.119], [-3.223, 1.883, -8.152], [-0.004, 1.846, -8.15], [-1.643, -0.922, -8.151], [-3.26, 0.011, -7.515], [-1.606, 2.816, -7.516], [-0.004, 5.589, -7.514], [-3.246, 0.003, -5.541], [-0.003, -0.004, -5.54], [-1.618, 2.808, -5.541], [-0.002, 1.867, -4.906], [-1.626, 4.677, -4.906], [-3.238, 1.872, -4.906], [0.0, 1.87, -2.929], [-1.619, 4.675, -2.929], [-3.239, 1.87, -2.929], [-3.239, 0.0, -2.296], [0.0, 0.0, -2.296], [-1.619, 2.805, -2.296], [-3.239, 0.0, -0.316], [0.0, 0.0, -0.316], [-1.619, 2.805, -0.316], [0.0, 1.87, 0.316], [-1.619, 4.675, 0.316], [-3.239, 1.87, 0.316], [0.0, 1.87, 2.296], [-1.619, 4.675, 2.296], [-3.239, 1.87, 2.296], [-3.239, 0.0, 2.929], [0.0, 0.0, 2.929], [-1.619, 2.805, 2.929], [-3.239, -0.001, 4.919], [0.004, 0.004, 4.918], [-1.612, 2.803, 4.92], [0.004, 1.869, 5.538], [-1.615, 4.676, 5.516], [-3.236, 1.87, 5.518], [-1.609, -0.932, 7.513], [-3.232, 1.87, 7.516], [-4.848, -0.938, 7.544], [-1.622, 2.814, 8.11], [-4.85, 2.789, 8.126], [-3.218, 0.006, 8.116], [0.006, 1.87, 10.571], [-1.614, 2.818, 10.119], [-4.845, 2.792, 10.144], [-3.224, 0.005, 10.13], [-3.216, 1.871, 10.794], [-1.621, -0.932, 10.814], [-1.391, 4.594, 13.541], [-3.081, 1.806, 13.535], [-4.676, -1.006, 14.703], [-2.261, 0.402, 15.897], [-2.262, 3.205, 15.922], [-4.688, 1.8, 16.758], [-3.13, -0.992, 18.361], [-1.38, 1.794, 18.359], [-4.681, 1.808, 20.109], [-2.251, 3.211, 20.805], [-2.254, 0.406, 20.854]]}}, {"contact_face": "(100)", "contact_strains_percent": [-5.0, -6.5], "area_angstrom2": 36.3, "formula": "O36Pb14Pd8Zn36", "electron_barrier_eV": -0.62, "hole_barrier_eV": 3.12, "interface_energy_J_per_m2": 0.96, "rough_electron_barrier_at_the_opposite_face_eV": 0.66, "k_mesh": [6, 4, 1], "largest_force_eV_per_angstrom": 0.117, "relaxation_settled": true, "thickest_mixed_layer_angstrom": 0.0, "contact_atoms": 22, "contact_atoms_over_3.6_angstrom_from_the_semiconductors": 14, "structure_from_the_learned_potential": {"lattice_angstrom": [[0.0, 5.61, 0.0], [-6.478, 0.0, 0.0], [3.197, -1.428, 37.5]], "species": ["Pb", "Pb", "Pd", "Pd", "Pd", "Pd", "Pb", "Pb", "O", "O", "O", "O", "Zn", "Zn", "Zn", "Zn", "O", "O", "O", "O", "Zn", "Zn", "Zn", "Zn", "O", "O", "O", "O", "Zn", "Zn", "Zn", "Zn", "O", "O", "O", "O", "Zn", "Zn", "Zn", "Zn", "O", "O", "O", "O", "Zn", "Zn", "Zn", "Zn", "O", "O", "O", "O", "Zn", "Zn", "Zn", "Zn", "O", "O", "O", "O", "Zn", "Zn", "Zn", "Zn", "O", "O", "O", "O", "Zn", "Zn", "Zn", "Zn", "O", "O", "Zn", "O", "O", "Zn", "Zn", "Zn", "Pb", "Pb", "Pb", "Pb", "Pd", "Pd", "Pb", "Pb", "Pb", "Pb", "Pd", "Pd", "Pb", "Pb"], "cartesian_positions_angstrom": [[-3.374, 0.035, -15.715], [-1.478, 2.838, -15.717], [-5.664, 1.436, -14.76], [-5.669, 4.243, -14.76], [-3.502, 0.028, -12.987], [-1.364, 2.835, -12.992], [-4.116, 2.839, -12.942], [-0.746, 0.037, -12.942], [-4.8, 2.808, -10.739], [-3.268, 5.609, -10.748], [-0.057, 5.613, -10.738], [-1.587, 2.804, -10.751], [-4.891, 4.698, -10.146], [-6.444, 1.892, -10.145], [-3.172, 1.837, -10.087], [-1.683, 4.641, -10.087], [-4.871, 4.679, -8.165], [-6.463, 1.874, -8.164], [-3.225, 1.868, -8.124], [-1.631, 4.673, -8.125], [-4.851, 2.813, -7.52], [-0.006, 0.008, -7.519], [-1.6, 2.799, -7.5], [-3.258, 5.604, -7.501], [-3.244, 0.0, -5.529], [-4.857, 2.808, -5.543], [-0.001, 0.003, -5.543], [-1.614, 2.805, -5.529], [-4.864, 4.674, -4.905], [0.006, 1.869, -4.905], [-1.62, 4.677, -4.907], [-3.239, 1.872, -4.907], [-4.858, 4.675, -2.929], [0.0, 1.87, -2.929], [-1.619, 4.675, -2.929], [-3.239, 1.87, -2.929], [-3.239, 0.0, -2.296], [-4.858, 2.805, -2.296], [0.0, 0.0, -2.296], [-1.619, 2.805, -2.296], [-3.239, 0.0, -0.316], [-4.858, 2.805, -0.316], [0.0, 0.0, -0.316], [-1.619, 2.805, -0.316], [-4.858, 4.675, 0.316], [0.0, 1.87, 0.316], [-1.619, 4.675, 0.316], [-3.239, 1.87, 0.316], [-4.858, 4.675, 2.296], [0.0, 1.87, 2.296], [-1.619, 4.675, 2.296], [-3.239, 1.87, 2.296], [-3.239, 0.0, 2.929], [-4.858, 2.805, 2.929], [0.0, 0.0, 2.929], [-1.619, 2.805, 2.929], [-3.244, -0.004, 4.925], [-4.865, 2.805, 4.924], [0.003, 0.0, 4.924], [-1.616, 2.802, 4.924], [-4.862, 4.67, 5.525], [0.0, 1.865, 5.526], [-1.619, 4.674, 5.504], [-3.243, 1.87, 5.504], [-3.244, 1.874, 7.505], [-4.864, 4.661, 7.538], [-1.616, 4.679, 7.506], [-6.476, 1.857, 7.538], [-6.484, 5.596, 8.116], [-1.626, 2.81, 8.077], [-4.857, 2.79, 8.115], [-3.236, 0.004, 8.077], [-3.243, 0.018, 10.074], [-4.866, 2.777, 10.153], [-6.504, 1.864, 10.683], [-1.625, 2.824, 10.073], [-6.483, 5.584, 10.155], [-1.649, 4.667, 10.774], [-4.844, 4.669, 10.677], [-3.224, 1.863, 10.768], [-1.522, 1.402, 13.158], [-3.412, 4.205, 13.168], [-0.25, 4.211, 14.126], [-4.671, 1.402, 14.189], [-2.451, 2.832, 15.554], [-2.45, 0.024, 15.554], [-0.198, 1.426, 16.754], [-4.731, 4.228, 16.73], [-3.498, 1.426, 17.985], [-1.431, 4.228, 17.99], [0.782, 0.021, 19.311], [0.766, 2.826, 19.329], [-3.462, 4.216, 20.39], [-1.471, 1.408, 20.394]]}, "structure_relaxed_in_r2scan": {"lattice_angstrom": [[0.0, 5.61, 0.0], [-6.478, 0.0, 0.0], [3.203, -1.452, 37.414]], "species": ["Pb", "Pb", "Pd", "Pd", "Pd", "Pd", "Pb", "Pb", "O", "O", "O", "O", "Zn", "Zn", "Zn", "Zn", "O", "O", "O", "O", "Zn", "Zn", "Zn", "Zn", "O", "O", "O", "O", "Zn", "Zn", "Zn", "Zn", "O", "O", "O", "O", "Zn", "Zn", "Zn", "Zn", "O", "O", "O", "O", "Zn", "Zn", "Zn", "Zn", "O", "O", "O", "O", "Zn", "Zn", "Zn", "Zn", "O", "O", "O", "O", "Zn", "Zn", "Zn", "Zn", "O", "O", "O", "O", "Zn", "Zn", "Zn", "Zn", "O", "O", "Zn", "O", "O", "Zn", "Zn", "Zn", "Pb", "Pb", "Pb", "Pb", "Pd", "Pd", "Pb", "Pb", "Pb", "Pb", "Pd", "Pd", "Pb", "Pb"], "cartesian_positions_angstrom": [[-3.435, 0.026, -15.688], [-1.432, 2.83, -15.685], [-5.663, 1.434, -14.762], [-5.677, 4.239, -14.762], [-3.672, 0.029, -12.97], [-1.181, 2.834, -12.968], [-4.053, 2.839, -12.945], [-0.806, 0.035, -12.943], [-4.781, 2.803, -10.748], [-3.282, 5.609, -10.714], [-0.076, 5.608, -10.747], [-1.576, 2.804, -10.715], [-4.909, 4.689, -10.153], [-6.425, 1.884, -10.152], [-3.162, 1.838, -10.07], [-1.695, 4.643, -10.07], [-4.88, 4.674, -8.16], [-6.455, 1.869, -8.16], [-3.222, 1.868, -8.104], [-1.635, 4.672, -8.104], [-4.849, 2.812, -7.517], [-0.008, 0.007, -7.518], [-1.59, 2.795, -7.504], [-3.267, 5.6, -7.504], [-3.246, -0.003, -5.525], [-4.855, 2.805, -5.535], [-0.002, 0.0, -5.535], [-1.612, 2.802, -5.525], [-4.865, 4.672, -4.908], [0.007, 1.868, -4.908], [-1.622, 4.675, -4.913], [-3.236, 1.87, -4.913], [-4.858, 4.675, -2.929], [0.0, 1.87, -2.929], [-1.619, 4.675, -2.929], [-3.239, 1.87, -2.929], [-3.239, 0.0, -2.296], [-4.858, 2.805, -2.296], [0.0, 0.0, -2.296], [-1.619, 2.805, -2.296], [-3.239, 0.0, -0.316], [-4.858, 2.805, -0.316], [0.0, 0.0, -0.316], [-1.619, 2.805, -0.316], [-4.858, 4.675, 0.316], [0.0, 1.87, 0.316], [-1.619, 4.675, 0.316], [-3.239, 1.87, 0.316], [-4.858, 4.675, 2.296], [0.0, 1.87, 2.296], [-1.619, 4.675, 2.296], [-3.239, 1.87, 2.296], [-3.239, 0.0, 2.929], [-4.858, 2.805, 2.929], [0.0, 0.0, 2.929], [-1.619, 2.805, 2.929], [-3.244, -0.001, 4.921], [-4.866, 2.809, 4.923], [0.007, 0.005, 4.923], [-1.615, 2.803, 4.922], [-4.859, 4.674, 5.547], [0.0, 1.869, 5.547], [-1.616, 4.679, 5.515], [-3.243, 1.874, 5.516], [-3.246, 1.885, 7.506], [-4.855, 4.672, 7.551], [-1.612, 4.692, 7.503], [-6.48, 1.867, 7.552], [-6.483, 5.599, 8.152], [-1.637, 2.828, 8.119], [-4.852, 2.796, 8.152], [-3.222, 0.02, 8.125], [-3.216, 0.047, 10.104], [-4.874, 2.782, 10.178], [-6.536, 1.88, 10.661], [-1.642, 2.861, 10.099], [-6.46, 5.592, 10.178], [-1.624, 4.694, 10.889], [-4.805, 4.681, 10.684], [-3.23, 1.887, 10.874], [-1.613, 1.37, 13.208], [-3.317, 4.165, 13.21], [-0.246, 4.185, 13.882], [-4.658, 1.37, 14.035], [-2.431, 2.827, 15.623], [-2.454, 0.011, 15.62], [-0.148, 1.419, 16.598], [-4.799, 4.22, 16.538], [-3.583, 1.413, 17.899], [-1.353, 4.217, 17.929], [0.794, 0.003, 19.255], [0.753, 2.805, 19.268], [-3.438, 4.194, 20.218], [-1.506, 1.388, 20.207]]}}], "notes_on_the_results": {"notes": ["at electron barriers under 0.37 eV the Fermi level is inside r²SCAN's own conduction band, whose electrons may hold the barrier up", "the search could add or remove atoms at the chemical potentials given, as if from a reservoir, and the interface energy includes what that gained; had the two crystals been their only source, with pure elements left over, the same cells would give 1.10 J/m², or less if those elements reacted in turn"]}, "run_times": ["structure search with the learned potential PET-MAD, 4 runs (69 to 161 atoms): 511 to 755 s each on 16 vCPUs (AMD EPYC).", "r²SCAN relaxation in our DFT code, 4 runs (69 to 161 atoms): 68 to 278 s each on 16 vCPUs (AMD EPYC).", "r²SCAN single point in our DFT code (136 atoms): 1,062 s on 16 vCPUs (AMD EPYC).", "r²SCAN single point in our DFT code, 3 runs (69 to 161 atoms): 89 to 167 s each on 16 vCPUs (AMD EPYC)."]}